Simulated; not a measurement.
{"formula": "HgCd7Te8", "space_group": "F-43m", "property": "thermal expansion", "method": {"name": "the quasi-harmonic approximation to first order (Grüneisen's relation), by finite displacements in r²SCAN+rVV10", "program": "The DFT code for the forces and stresses, with our own scripts for the phonons and their sums", "known_error": "In our test of r²SCAN on 31 insulators without moments, mostly simple and all bonded in three dimensions, the mean coefficient near 300 K was typically 9% from the measured one, and nine in ten were within 20%."}, "notes": ["The phonons are frozen waves at 3 special wavevectors, in supercells of up to 64 atoms, with the crystal pulled and pushed by up to 0.8%.", "The modes and the stiffness are kept as at 0 K, so above 300 K a real crystal's coefficient usually rises further than these do.", "The full quasi-harmonic approximation, which lets the crystal soften as it swells and here, as a simplification, takes each frequency as a straight line in the strain, tends to overshoot in insulators.", "The listed modes are at the volume of 0 K, and their Grüneisen parameters are for pressure from all sides. A single mode's is less sure than a group's, above all at a low frequency.", "Left out are defects, melting and other changes of phase, and any anharmonicity beyond the modes' shift with strain.", "A mean coefficient is over the directions, and at one temperature unless a range is named. The bulk moduli are Reuss's bound. Those at 0 and 300 K are the static lattice's at those temperatures' volumes, so they have only the softening that comes from swelling. The modes are grouped by frequency, and their Grüneisen parameters are weighted by heat capacity. Those, the thermal pressures and any compliances are at the volume of 0 K with zero-point motion, and the mean coefficient is the thermal pressure over three times the modulus there.", "Wavevectors q are in the reciprocal axes of the conventional cell.", "The values leave out spin–orbit coupling.", "The remaining notes are on the crystal's structure and ground state.", "Without spin–orbit coupling, a narrow gap in r²SCAN+rVV10 of a compound of Sb, Te, Hg or Tl can be too wide as well as too narrow.", "With spin–orbit coupling a gap in r²SCAN+rVV10 is usually too narrow, so it needn't be nearer the real one than the gap without."], "caution": "The crystal's structure or ground state is in some doubt; see the notes after the results.", "values": {"mean_linear_expansion_at_300_K_1e-6_per_K": 4.6, "mean_linear_expansion_by_temperature_1e-6_per_K": {"100 K": 2.3, "200 K": 4.2, "300 K": 4.6, "400 K": 4.7, "500 K": 4.8, "700 K": 4.9, "1000 K": 4.9, "1300 K": 4.9}, "mean_linear_expansion_from_300_to_1000_K_1e-6_per_K": 4.8, "fully_quasi_harmonic_expansion_at_300_K_1e-6_per_K": 4.8, "mean_gruneisen_parameter_at_300_K": 0.5, "mean_frequency_by_third_of_the_modes_cm-1": {"lowest": 34, "middle": 113, "highest": 149}, "gruneisen_parameter_by_third_of_the_modes": {"lowest": -1.7, "middle": 1.4, "highest": 1.9}, "part_of_mean_expansion_by_third_of_the_modes_1e-6_per_K": {"lowest": -5.2, "middle": 4.3, "highest": 5.5}, "thermal_pressure_at_300_K_MPa_per_K": 0.58, "zero_point_swelling_percent_of_volume": 0.26, "volume_at_300_K_Å3_per_atom": 34.78, "density_at_300_K_g_per_cm3": 5.99, "static_bulk_modulus_GPa": 43, "bulk_modulus_at_0_K_GPa": 42, "bulk_modulus_at_300_K_GPa": 42, "heat_capacity_at_constant_pressure_at_300_K_J_per_K_mol_atoms": 24.4, "specific_heat_at_300_K_J_per_g_K": 0.195, "calculated_wavevectors": [{"at": "q = (1/2, 0, 0)", "percent_of_zone": 25.0, "modes_as_cm-1_and_gruneisen_parameter": [[20, -1.1], [20, -1.1], [25, -2.8], [25, -2.8], [27, -2.1], [29, -2.7], [29, -2.6], [32, -3.1], [32, -3.1], [37, -1.5], [37, -1.5], [38, -2.4], [38, -0.9], [38, -1.2], [38, 0.4], [40, -2.0], [40, -2.0], [94, 1.0], [94, 0.9], [94, 0.9], [99, 0.9], [104, 1.3], [116, 1.4], [116, 1.4], [125, 1.5], [126, 1.5], [131, 1.8], [131, 1.8], [134, 1.6], [142, 1.8], [142, 1.8], [142, 1.7], [143, 1.8], [143, 1.9], [143, 1.9], [144, 2.0], [144, 2.0], [146, 2.0], [146, 2.0], [148, 1.4], [148, 2.0], [148, 2.0], [151, 1.8], [151, 1.8], [151, 1.8], [152, 1.9], [152, 2.0], [162, 1.3]]}, {"at": "q = (1/2, 1/2, 0)", "percent_of_zone": 50.0, "modes_as_cm-1_and_gruneisen_parameter": [[19, -1.6], [25, -2.8], [26, -1.3], [29, -2.5], [30, -1.4], [31, -1.2], [32, -2.9], [35, -2.2], [35, -1.3], [36, -1.4], [37, -2.1], [39, -1.8], [41, -1.8], [43, -1.1], [46, -0.9], [47, -1.1], [55, 1.1], [84, 1.0], [86, 1.0], [96, 1.3], [100, 1.2], [101, 1.3], [104, 1.2], [112, 1.3], [125, 1.8], [125, 1.6], [131, 1.7], [134, 1.6], [137, 1.7], [138, 1.6], [140, 1.6], [142, 1.8], [142, 1.9], [143, 1.9], [144, 2.0], [144, 1.9], [145, 2.0], [145, 2.0], [146, 2.0], [147, 2.0], [147, 2.0], [152, 1.8], [152, 1.8], [153, 1.5], [153, 1.7], [153, 1.9], [154, 1.9], [160, 1.4]]}, {"at": "W", "percent_of_zone": 25.0, "modes_as_cm-1_and_gruneisen_parameter": [[26, -1.4], [27, -1.6], [30, -1.1], [32, -1.4], [32, -1.6], [33, -1.4], [36, -1.7], [38, -1.7], [38, -1.4], [38, -1.2], [39, -1.3], [39, -1.0], [45, -1.1], [47, -0.9], [49, -1.0], [49, -1.0], [75, 1.1], [78, 1.2], [78, 1.2], [79, 1.3], [99, 1.3], [101, 1.3], [106, 1.2], [106, 1.3], [123, 1.8], [125, 1.7], [132, 1.6], [133, 1.5], [135, 1.8], [136, 1.8], [138, 1.7], [143, 2.0], [143, 2.0], [144, 1.9], [144, 1.9], [144, 1.9], [144, 1.9], [146, 2.0], [146, 2.0], [146, 2.0], [147, 2.0], [155, 1.9], [155, 1.9], [155, 1.9], [155, 1.4], [155, 1.7], [156, 1.4], [156, 1.4]]}]}, "structure": {"cell": {"a": 13.037}, "sites": [["Hg", "4a", 0, 0, 0], ["Cd", "4b", 0.5, 0.5, 0.5], ["Cd", "24g", 0.0003, 0.25, 0.25], ["Te", "16e", 0.375, 0.375, 0.375], ["Te", "16e", 0.8747, 0.8747, 0.8747]], "relaxed_in": "r²SCAN+rVV10", "starting_structure": "an ordered model of a disordered alloy, made by putting other elements into a structure from the Materials Project or the Crystallography Open Database and relaxing it with the learned potential PET-OMat"}, "ground_state": {"method": "r²SCAN+rVV10", "program": "dft", "energy_above_hull_meV_per_atom": 2, "magnetic_order": "none"}, "notes_on_the_results": {"notes": ["As a check, a set that samples the zone more coarsely (2 special wavevectors, in supercells of up to 32 atoms) gives a mean coefficient of 4.5 × 10⁻⁶/K and a mean Grüneisen parameter of 0.49. Both sets were chosen by the learned potentials PET-OMAD and PET-MAD, which give 4.7 and 5.8 × 10⁻⁶/K for the mean coefficient, on structures that the potentials relaxed and DFT didn't.", "In the coarser set of wavevectors, the Grüneisen parameters of the groups of modes differ by up to 0.08, and their mean frequencies by up to 3%.", "Modes with a negative Grüneisen parameter, which stiffen as the crystal swells, take 5.3 × 10⁻⁶/K from the mean coefficient, which is 54% of what the rest adds. In the coarser set that share is 55%. They lie at 33 cm⁻¹ on average, with 49% of their kinetic energy on Cd.", "In DFT the crystal has no imaginary mode at the wavevectors that were calculated for these numbers, near the volume that zero-point motion gives it. It is stable throughout the zone in the learned potentials PET-OMAD, PET-MAD and PET-OMat, on structures that the potentials relaxed and DFT didn't.", "A separate calculation of its harmonic spectrum, by frozen waves, found no imaginary mode at its own wavevectors.", "The remaining notes are on the crystal's structure and ground state.", "The ground state's band edges weren't searched for again with spin–orbit coupling, so its gap with that may be too wide."]}, "run_times": {"this_property": ["The learned potential PET-OMAD, relaxation, and quasi-harmonic phonons in supercells (16-atom unit cell): 43 s on 4 vCPUs (Intel Xeon).", "The learned potential PET-MAD, relaxation, and quasi-harmonic phonons in supercells (16-atom unit cell): 69 s on 4 vCPUs (Intel Xeon).", "The learned potential PET-OMat, relaxation, and quasi-harmonic phonons in supercells (16-atom unit cell): 77 s on 4 vCPUs (AMD EPYC).", "r²SCAN+rVV10 single point, 12 runs (16 atoms, 5×5×5 k-mesh): 35 to 51 s each on 4 vCPUs (AMD EPYC), summing to 8.5 min.", "r²SCAN+rVV10 single point, 96 runs: from 2.4 min (32 atoms, 60 k-points) to 14 min (64 atoms, 32 k-points) on 16 vCPUs (AMD EPYC), summing to 7.9 h.", "Together these used 127 vCPU-hours."]}}